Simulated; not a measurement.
{"formula": "NaPdTeO6", "space_group": "P-31c", "property": "plasma frequency and Fermi velocity", "method": {"name": "r²SCAN", "program": "The DFT code and BoltzTraP2 26.3.1", "known_error": "In our tests on 28 metals, its plasma frequencies missed the measured ones by 13% in the median and were mostly too high, most of all in the magnets Fe and FeSn, at 1.7 and 2.6 times the measured."}, "notes": ["BoltzTraP2 interpolated the bands from 293 irreducible k-points. The sums over the Fermi surface are at 300 K, without spin–orbit coupling. The plasma frequency is Drude's, unscreened. All electrons are taken to have one mean free path λ, which isn't calculated. Correlations that make electrons heavier are left out.", "These are the figures of the magnetic order that is given, and can change much with that order.", "The remaining notes are on the crystal's structure and ground state.", "Without a U, r²SCAN can turn an insulating oxide or halide with moments into a metal.", "r²SCAN can give a metal moments that are too large, or that the real one lacks, and can choose the wrong order."], "caution": "The crystal's structure or ground state is in some doubt; see the notes after the results.", "values": {"plasma_frequency_eV": 0.84, "rms_fermi_velocity_1e5_m_per_s": 0.84, "resistivity_times_mean_free_path_1e-16_ohm_m2": 62.0, "lowest_plasma_frequency_eV": 0.73, "highest_plasma_frequency_eV": 0.89, "resistivity_times_mean_free_path_along_best_axis_1e-16_ohm_m2": 58.1, "resistivity_times_mean_free_path_along_worst_axis_1e-16_ohm_m2": 71.7, "spin_polarisation_of_current_percent": -100}, "structure": {"cell": {"a": 5.156, "c": 10.122}, "sites": [["Na", "2b", 0, 0, 0], ["Pd", "2c", "1/3", "2/3", 0.25], ["Te", "2d", "2/3", "1/3", 0.25], ["O", "12i", 0.0057, 0.3704, 0.6441]], "relaxed_in": "r²SCAN", "starting_structure": "a calculated one from the Alexandria database"}, "ground_state": {"method": "r²SCAN", "program": "dft", "energy_above_hull_meV_per_atom": 88, "magnetic_order": "ferromagnetic"}, "notes_on_the_results": {"notes": ["The plasma frequency is 0.89 eV in the ab plane and 0.73 along c, with a root mean square of 0.84.", "The resistivity times λ is 58.1 × 10⁻¹⁶ Ω m² in the ab plane and 71.7 along c, with a harmonic mean of 62.0.", "The mean plasma frequency is 0.01 eV for the majority spin and 0.84 eV for the minority spin, which add in squares. In these sums the two spins have 0.00 and 0.50 states per eV and atom. With one relaxation time, the current's spin polarisation is 100%, in favour of the minority spin.", "The remaining notes are on the crystal's structure and ground state.", "The Pd ions lie on a symmetry axis and, by a rough count from the net moment, may have their d level partly filled. Uniform strains that split it led to no clearly lower state, but no run started from a Jahn–Teller distortion that alternates from ion to ion. So r²SCAN could have missed a gap that needs such a distortion, or an order of the orbitals or charges."]}, "run_times": {"this_property": ["r²SCAN single point with band energies, 5 runs (18 atoms, 600 k-points, spin-polarised): from 38 s (bands at 50 k-points) to 83 s (bands at 320 k-points) on 16 vCPUs (Intel Xeon), summing to 4.7 min.", "BoltzTraP2, band interpolation and Boltzmann transport, 3 runs (18 atoms, 10 bands): from 3 s (293 irreducible k-points) to 4 s (126 irreducible k-points) on 4 vCPUs (AMD EPYC), summing to 11 s.", "Together these used 76 vCPU-minutes."]}}